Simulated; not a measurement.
{"formula": "Ni(UO2)2(PO4)2·12H2O", "space_group": "P-1", "property": "electric field gradients and quadrupole couplings", "method": {"name": "r²SCAN+U+rVV10 (U = 2.4 eV on Ni)", "program": "our DFT code", "known_error": "In our tests on 74 crystals, none a known magnet or with a U, 83 quadrupole couplings lay typically 10% from the measured ones, but small ones can be far off, and in four salts with nearly degenerate d orbitals Fe's Mössbauer splittings were mostly 1.6 to 3 times too large."}, "notes": ["The gradients are for atoms at rest. Vzz is the tensor's principal value of largest size. A coupling is the size of eQVzz/h, for the isotope's tabulated quadrupole moment Q (Stone, IAEA, INDC(NDS)-0833, 2021). A site's number counts its element's sites in the structure's order.", "Spin–orbit coupling is left out, which can move the gradients at and beside U. In our tests it moved some heavy elements' by next to nothing, and Bi's in Bi₂Se₃ by over half.", "The gradient at Ni is less sure than the known error says. In our repeats of gradients over 0.3 × 10²¹ V/m² that passed our other checks, our DFT code's and VASP's sizes differed by over a quarter at 17 of 48 sites of Ni and 12 of 44 of Ir, against 4% of all others.", "The gradients are those of the magnetic state, whose order, uneven filling of the orbitals or slight distortion can give a site a gradient or an asymmetry that the structure's symmetry forbids. Where it makes a site's atoms differ, the largest is given. An NQR line leaves out the hyperfine field of that order, which would split it.", "Our tests had no ²H. Where water or a CH₃, NH₃ or NH₄ group turns, a measured coupling is an average, and can be far smaller.", "The remaining notes are on the crystal's structure and ground state.", "In our tests on oxides of divalent Mn or Ni, the gap in r²SCAN with a U was mostly too narrow, by up to 1.8 eV.", "With spin–orbit coupling a gap in r²SCAN+U+rVV10 is usually too narrow, so it needn't be nearer the real one than the gap without.", "r²SCAN+U+rVV10 can choose the wrong magnetic order, or give one to a crystal that really has none."], "caution": "Some of these results are doubtful; see the notes after them.", "values": {"sites": {"Ni": {"Vzz_1e21_V_per_m2": -1.19, "asymmetry": 0.77, "isotope": "61Ni", "quadrupole_coupling_size_MHz": 4.67, "highest_NQR_line_MHz": 2.55}, "U": {"Vzz_1e21_V_per_m2": null}, "H1": {"Vzz_1e21_V_per_m2": 3.06, "asymmetry": 0.13, "isotope": "2H", "quadrupole_coupling_size_MHz": 0.212, "highest_NQR_line_MHz": 0.166}, "H2": {"Vzz_1e21_V_per_m2": 3.76, "asymmetry": 0.13, "isotope": "2H", "quadrupole_coupling_size_MHz": 0.26, "highest_NQR_line_MHz": 0.204}, "H3": {"Vzz_1e21_V_per_m2": 3.67, "asymmetry": 0.1, "isotope": "2H", "quadrupole_coupling_size_MHz": 0.254, "highest_NQR_line_MHz": 0.196}, "H4": {"Vzz_1e21_V_per_m2": 3.09, "asymmetry": 0.13, "isotope": "2H", "quadrupole_coupling_size_MHz": 0.214, "highest_NQR_line_MHz": 0.167}, "H5": {"Vzz_1e21_V_per_m2": 2.92, "asymmetry": 0.09, "isotope": "2H", "quadrupole_coupling_size_MHz": 0.202, "highest_NQR_line_MHz": 0.156}, "H6": {"Vzz_1e21_V_per_m2": 3.32, "asymmetry": 0.15, "isotope": "2H", "quadrupole_coupling_size_MHz": 0.229, "highest_NQR_line_MHz": 0.181}, "H7": {"Vzz_1e21_V_per_m2": 3.8, "asymmetry": 0.1, "isotope": "2H", "quadrupole_coupling_size_MHz": 0.263, "highest_NQR_line_MHz": 0.204}, "H8": {"Vzz_1e21_V_per_m2": 3.06, "asymmetry": 0.1, "isotope": "2H", "quadrupole_coupling_size_MHz": 0.211, "highest_NQR_line_MHz": 0.163}, "H9": {"Vzz_1e21_V_per_m2": 3.87, "asymmetry": 0.1, "isotope": "2H", "quadrupole_coupling_size_MHz": 0.268, "highest_NQR_line_MHz": 0.207}, "H10": {"Vzz_1e21_V_per_m2": 3.09, "asymmetry": 0.13, "isotope": "2H", "quadrupole_coupling_size_MHz": 0.214, "highest_NQR_line_MHz": 0.167}, "H11": {"Vzz_1e21_V_per_m2": 3.49, "asymmetry": 0.11, "isotope": "2H", "quadrupole_coupling_size_MHz": 0.241, "highest_NQR_line_MHz": 0.188}, "H12": {"Vzz_1e21_V_per_m2": 3.77, "asymmetry": 0.1, "isotope": "2H", "quadrupole_coupling_size_MHz": 0.261, "highest_NQR_line_MHz": 0.202}, "P": {"Vzz_1e21_V_per_m2": 0.37, "asymmetry": 0.45}, "O1": {"Vzz_1e21_V_per_m2": 8.33, "asymmetry": 0.18, "Vzz_axis": "towards a neighbouring P", "isotope": "17O", "quadrupole_coupling_size_MHz": 5.16, "highest_NQR_line_MHz": 1.54}, "O2": {"Vzz_1e21_V_per_m2": -12.3, "asymmetry": 0.86, "Vzz_axis": "at 90° to the line to its nearest atom, an H", "isotope": "17O", "quadrupole_coupling_size_MHz": 7.64, "highest_NQR_line_MHz": 2.07}, "O3": {"Vzz_1e21_V_per_m2": -15.1, "asymmetry": 0.61, "Vzz_axis": "at 88° to the line to its nearest atom, an H", "isotope": "17O", "quadrupole_coupling_size_MHz": 9.33, "highest_NQR_line_MHz": 2.63}, "O4": {"Vzz_1e21_V_per_m2": -12.3, "asymmetry": 0.76, "Vzz_axis": "at 81° to the line to its nearest atom, an H", "isotope": "17O", "quadrupole_coupling_size_MHz": 7.64, "highest_NQR_line_MHz": 2.1}, "O5": {"Vzz_1e21_V_per_m2": -10.1, "asymmetry": 0.96, "Vzz_axis": "at 83° to the line to its nearest atom, an H", "isotope": "17O", "quadrupole_coupling_size_MHz": 6.27, "highest_NQR_line_MHz": 1.67}, "O6": {"Vzz_1e21_V_per_m2": 0.52, "asymmetry": 0.09, "Vzz_axis": "towards a neighbouring U", "isotope": "17O", "quadrupole_coupling_size_MHz": 0.322, "highest_NQR_line_MHz": 0.097}, "O7": {"Vzz_1e21_V_per_m2": 8.27, "asymmetry": 0.23, "Vzz_axis": "towards a neighbouring P", "isotope": "17O", "quadrupole_coupling_size_MHz": 5.12, "highest_NQR_line_MHz": 1.52}, "O8": {"Vzz_1e21_V_per_m2": 8.36, "asymmetry": 0.19, "Vzz_axis": "towards a neighbouring P", "isotope": "17O", "quadrupole_coupling_size_MHz": 5.17, "highest_NQR_line_MHz": 1.54}, "O9": {"Vzz_1e21_V_per_m2": 1.26, "asymmetry": 0.19, "Vzz_axis": "towards a neighbouring U", "isotope": "17O", "quadrupole_coupling_size_MHz": 0.782, "highest_NQR_line_MHz": 0.233}, "O10": {"Vzz_1e21_V_per_m2": -12.5, "asymmetry": 0.89, "Vzz_axis": "at 90° to the line to its nearest atom, an H", "isotope": "17O", "quadrupole_coupling_size_MHz": 7.76, "highest_NQR_line_MHz": 2.09}, "O11": {"Vzz_1e21_V_per_m2": 8.35, "asymmetry": 0.22, "Vzz_axis": "towards a neighbouring P", "isotope": "17O", "quadrupole_coupling_size_MHz": 5.17, "highest_NQR_line_MHz": 1.54}, "O12": {"Vzz_1e21_V_per_m2": -12.9, "asymmetry": 0.86, "Vzz_axis": "at 90° to the line to its nearest atom, an H", "isotope": "17O", "quadrupole_coupling_size_MHz": 7.96, "highest_NQR_line_MHz": 2.15}}}, "structure": {"cell": {"a": 6.91, "b": 6.913, "c": 10.953, "alpha": 81.81, "beta": 82.85, "gamma": 88.71}, "sites": [["Ni", "1a", 0, 0, 0], ["U", "2i", 0.2688, 0.7685, 0.4263], ["H", "2i", 0.0806, 0.5327, 0.8055], ["H", "2i", 0.105, 0.0644, 0.7436], ["H", "2i", 0.1037, 0.4311, 0.2671], ["H", "2i", 0.1358, 0.6515, 0.0896], ["H", "2i", 0.1474, 0.275, 0.0952], ["H", "2i", 0.2588, 0.9301, 0.8136], ["H", "2i", 0.2692, 0.8186, 0.0991], ["H", "2i", 0.2566, 0.2727, 0.96], ["H", "2i", 0.3461, 0.3767, 0.7514], ["H", "2i", 0.3844, 0.5565, 0.819], ["H", "2i", 0.4465, 0.1764, 0.274], ["H", "2i", 0.4386, 0.1874, 0.1322], ["P", "2i", 0.2461, 0.2558, 0.5023], ["O", "2i", 0.058, 0.1885, 0.5871], ["O", "2i", 0.0617, 0.4423, 0.1846], ["O", "2i", 0.1464, 0.0182, 0.8244], ["O", "2i", 0.1894, 0.7744, 0.0413], ["O", "2i", 0.2115, 0.187, 0.0382], ["O", "2i", 0.2326, 0.7301, 0.592], ["O", "2i", 0.2111, 0.4446, 0.4149], ["O", "2i", 0.315, 0.0968, 0.4211], ["O", "2i", 0.3093, 0.8141, 0.2598], ["O", "2i", 0.3064, 0.4366, 0.8257], ["O", "2i", 0.4027, 0.2896, 0.5851], ["O", "2i", 0.4774, 0.7859, 0.8071]], "relaxed_in": "r²SCAN+U+rVV10 (U = 2.4 eV on Ni)", "starting_structure": "a measured one from the Crystallography Open Database"}, "ground_state": {"method": "r²SCAN+U+rVV10", "program": "our DFT code", "energy_above_hull_meV_per_atom": 0, "magnetic_order": "ferromagnetic", "kind_of_order_is_decided_in_this_method": false}, "notes_on_the_results": {"notes": ["In 10²¹ V/m², Vzz comes out as +84.2 (asymmetry 0.13) at U. That isn't given as a value, since the f shell may be partly filled, and this calculation can't be relied on for which of its orbitals are filled.", "By Löwdin's projections, O10's p orbital along the axis of Vzz holds 1.90 electrons, and the two across it 1.57 each on average; O12's p orbital along the axis of Vzz holds 1.90 electrons, and the two across it 1.57 each on average; O3's p orbital along the axis of Vzz holds 1.97 electrons, and the two across it 1.58 each on average. These counts move charge from anions to cations, so they compare only between sites with like neighbours, and to about 0.03 electron. In our tests such counts followed large changes of a gradient, but not always those of about 10%.", "Where the asymmetry is near 1, Vzz's sign and axis say little.", "The remaining notes are on the crystal's structure and ground state.", "The magnetic order is undecided, since the lowest states are too close to rank with confidence."]}, "run_times": {"this_property": ["Our DFT code, r²SCAN+U+rVV10 single point with electric field gradients (53 atoms, 90 k-points, spin-polarised): 94 s on 16 vCPUs (AMD EPYC).", "Our DFT code, r²SCAN+U+rVV10 single point (53 atoms, 90 k-points, spin-polarised): 2.3 min on 16 vCPUs (AMD EPYC).", "Together these used 62 vCPU-minutes."]}}